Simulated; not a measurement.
{"formula": "BaLu2CoO5", "space_group": "Pnma", "property": "Bader charges", "method": {"name": "r²SCAN+U (U = 2.3 eV on Co), with Bader's analysis of the density", "program": "our DFT code", "known_error": "In our tests on over 100 crystals, our DFT code's and VASP's mean charges of an element differed by 0.01 e in the median, and by about 0.3 e at most, in perchlorates, where our DFT code's match a calculation with all the electrons."}, "notes": ["A Bader charge is not an oxidation state: in a salt it's usually smaller, and in an alloy it also counts how the atoms share the space.", "Our own script averages the atoms' charges, and gives any maximum of the density on a bond between two like atoms of a non-metal or metalloid to those atoms.", "The remaining notes are on the crystal's structure and ground state.", "In our tests on oxides, the gap in r²SCAN with a U missed measured ones by 0.5 eV on average, and was about as often too wide as too narrow.", "r²SCAN+U can choose the wrong magnetic order, or give one to a crystal that really has none."], "caution": "The crystal's structure or ground state is in some doubt; see the notes after the results.", "structure": {"cell": {"a": 12.117, "b": 5.647, "c": 6.972}, "sites": [["Ba", "4c", 0.0999, 0.25, 0.0801], ["Lu", "4c", 0.2081, 0.25, 0.6217], ["Lu", "4c", 0.4257, 0.25, 0.9021], ["Co", "4c", 0.347, 0.25, 0.3073], ["O", "4c", 0.3968, 0.25, 0.5801], ["O", "8d", 0.0654, 0.5013, 0.6652], ["O", "8d", 0.2248, 0.5005, 0.3643]], "relaxed_in": "r²SCAN+U (U = 2.3 eV on Co)", "starting_structure": "a calculated one from the Materials Project"}, "values": {"mean_charges_e": {"Ba": 1.53, "Lu": 2.16, "Co": 1.26, "O": -1.42}, "mean_basin_volumes_Å3": {"Ba": 22.2, "Lu": 11.6, "Co": 9.5, "O": 12.9}}, "ground_state": {"method": "r²SCAN+U", "program": "our DFT code", "energy_above_hull_meV_per_atom": 1, "magnetic_order": "antiferromagnetic"}, "notes_on_the_results": {"notes": ["The remaining notes are on the crystal's structure and ground state.", "Learned potentials relaxed some other structures of this formula and put them higher, and DFT didn't calculate them, so one may still be lower."]}, "run_times": {"this_property": ["Our DFT code, r²SCAN+U single point with Bader charges (72 atoms, 48 k-points, spin-polarised): 7.5 min on 16 vCPUs (AMD EPYC)."]}}